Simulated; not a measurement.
{"formula": "Ge7Si9", "space_group": "Pm", "property": "infrared spectrum", "method": {"name": "r²SCAN, from the harmonic vibrations at Γ and the Born charges", "program": "dft", "known_error": "In our tests of r²SCAN on 200 measured infrared and Raman lines of 41 crystals, half of the frequencies were within 1.6% and nine in ten within 7%, soft ones worst, but no intensity was compared with a measurement."}, "notes": ["By symmetry, the optical modes are 62A′ + 31A″, seen in both Raman and infrared spectra.", "Only a few kinds of bond are examined in naming a mode's motion, so it may also stretch others.", "The lines are at their harmonic, transverse frequencies. Stability away from Γ wasn't calculated. Intensities are areas, averaged over directions and for a mole of the formula as it's written. A relative one has the largest as 100. Brackets give the direction of the field that is absorbed. Only the main shares of the kinetic energy are given."], "values": {"infrared_active_lines": 93, "strongest_line_cm-1": 150, "its_intensity_km_per_mol": 1.22, "total_intensity_km_per_mol": 12.1, "highest_polar_longitudinal_frequency_cm-1": 492, "lines": [{"frequency_cm-1": 63, "symmetry": "A″ (∥ b)", "relative_intensity": 2, "raman_active": true, "kinetic_energy": "Ge 87%"}, {"frequency_cm-1": 69, "symmetry": "A″ (∥ b)", "relative_intensity": 5, "raman_active": true, "kinetic_energy": "Ge 74%, Si 26%"}, {"frequency_cm-1": 72, "symmetry": "A″ (∥ b)", "relative_intensity": 0, "raman_active": true, "kinetic_energy": "Ge 96%"}, {"frequency_cm-1": 79, "symmetry": "A″ (∥ b)", "relative_intensity": 10, "raman_active": true, "kinetic_energy": "Ge 83%, Si 17%"}, {"frequency_cm-1": 80, "symmetry": "A′ (⊥ b)", "relative_intensity": 1, "raman_active": true, "kinetic_energy": "Ge 84%, Si 16%"}, {"frequency_cm-1": 83, "symmetry": "A′ (⊥ b)", "relative_intensity": 3, "raman_active": true, "kinetic_energy": "Ge 80%, Si 20%"}, {"frequency_cm-1": 83, "symmetry": "A′ (⊥ b)", "relative_intensity": 4, "raman_active": true, "kinetic_energy": "Ge 82%, Si 18%"}, {"frequency_cm-1": 89, "symmetry": "A″ (∥ b)", "relative_intensity": 2, "raman_active": true, "kinetic_energy": "Ge 76%, Si 24%"}, {"frequency_cm-1": 90, "symmetry": "A″ (∥ b)", "relative_intensity": 0, "raman_active": true, "kinetic_energy": "Ge 76%, Si 24%"}, {"frequency_cm-1": 91, "symmetry": "A″ (∥ b)", "relative_intensity": 14, "raman_active": true, "kinetic_energy": "Ge 75%, Si 25%"}, {"frequency_cm-1": 92, "symmetry": "A′ (⊥ b)", "relative_intensity": 4, "raman_active": true, "kinetic_energy": "Ge 68%, Si 32%"}, {"frequency_cm-1": 95, "symmetry": "A′ (⊥ b)", "relative_intensity": 0, "raman_active": true, "kinetic_energy": "Ge 73%, Si 27%"}, {"frequency_cm-1": 96, "symmetry": "A″ (∥ b)", "relative_intensity": 0, "raman_active": true, "kinetic_energy": "Ge 69%, Si 31%"}, {"frequency_cm-1": 97, "symmetry": "A′ (⊥ b)", "relative_intensity": 0, "raman_active": true, "kinetic_energy": "Ge 83%, Si 17%"}, {"frequency_cm-1": 100, "symmetry": "A″ (∥ b)", "relative_intensity": 19, "raman_active": true, "kinetic_energy": "Ge 76%, Si 24%"}, {"frequency_cm-1": 102, "symmetry": "A″ (∥ b)", "relative_intensity": 0, "raman_active": true, "kinetic_energy": "Ge 68%, Si 32%"}, {"frequency_cm-1": 104, "symmetry": "A′ (⊥ b)", "relative_intensity": 18, "raman_active": true, "kinetic_energy": "Ge 76%, Si 24%"}, {"frequency_cm-1": 107, "symmetry": "A′ (⊥ b)", "relative_intensity": 5, "raman_active": true, "kinetic_energy": "Ge 76%, Si 24%"}, {"frequency_cm-1": 115, "symmetry": "A′ (⊥ b)", "relative_intensity": 7, "raman_active": true, "kinetic_energy": "Ge 73%, Si 27%"}, {"frequency_cm-1": 117, "symmetry": "A′ (⊥ b)", "relative_intensity": 23, "raman_active": true, "kinetic_energy": "Ge 60%, Si 40%"}, {"frequency_cm-1": 118, "symmetry": "A′ (⊥ b)", "relative_intensity": 4, "raman_active": true, "kinetic_energy": "Ge 67%, Si 33%"}, {"frequency_cm-1": 120, "symmetry": "A″ (∥ b)", "relative_intensity": 47, "raman_active": true, "kinetic_energy": "Si 80%, Ge 20%"}, {"frequency_cm-1": 124, "symmetry": "A″ (∥ b)", "relative_intensity": 0, "raman_active": true, "kinetic_energy": "Si 98%"}, {"frequency_cm-1": 129, "symmetry": "A″ (∥ b)", "relative_intensity": 53, "raman_active": true, "kinetic_energy": "Si 81%, Ge 19%"}, {"frequency_cm-1": 131, "symmetry": "A′ (⊥ b)", "relative_intensity": 10, "raman_active": true, "kinetic_energy": "Ge 67%, Si 33%"}, {"frequency_cm-1": 135, "symmetry": "A″ (∥ b)", "relative_intensity": 0, "raman_active": true, "kinetic_energy": "Si 90%"}, {"frequency_cm-1": 140, "symmetry": "A′ (⊥ b)", "relative_intensity": 57, "raman_active": true, "kinetic_energy": "Si 54%, Ge 46%"}, {"frequency_cm-1": 146, "symmetry": "A′ (⊥ b)", "relative_intensity": 10, "raman_active": true, "kinetic_energy": "Ge 76%, Si 24%"}, {"frequency_cm-1": 146, "symmetry": "A″ (∥ b)", "relative_intensity": 11, "raman_active": true, "kinetic_energy": "Si 95%"}, {"frequency_cm-1": 150, "symmetry": "A′ (⊥ b)", "relative_intensity": 100, "raman_active": true, "kinetic_energy": "Ge 70%, Si 30%"}, {"frequency_cm-1": 166, "symmetry": "A′ (⊥ b)", "relative_intensity": 52, "raman_active": true, "kinetic_energy": "Ge 59%, Si 41%"}, {"frequency_cm-1": 176, "symmetry": "A′ (⊥ b)", "relative_intensity": 5, "raman_active": true, "kinetic_energy": "Ge 69%, Si 31%"}, {"frequency_cm-1": 179, "symmetry": "A′ (⊥ b)", "relative_intensity": 11, "raman_active": true, "kinetic_energy": "Si 64%, Ge 36%"}, {"frequency_cm-1": 189, "symmetry": "A′ (⊥ b)", "relative_intensity": 19, "raman_active": true, "kinetic_energy": "Ge 53%, Si 47%"}, {"frequency_cm-1": 198, "symmetry": "A′ (⊥ b)", "relative_intensity": 2, "raman_active": true, "kinetic_energy": "Ge 71%, Si 29%"}, {"frequency_cm-1": 208, "symmetry": "A′ (⊥ b)", "relative_intensity": 38, "raman_active": true, "kinetic_energy": "Ge 57%, Si 43%"}, {"frequency_cm-1": 217, "symmetry": "A′ (⊥ b)", "relative_intensity": 2, "raman_active": true, "kinetic_energy": "Ge 65%, Si 35%"}, {"frequency_cm-1": 221, "symmetry": "A′ (⊥ b)", "relative_intensity": 34, "raman_active": true, "kinetic_energy": "Ge 58%, Si 42%"}, {"frequency_cm-1": 230, "symmetry": "A′ (⊥ b)", "relative_intensity": 0, "raman_active": true, "kinetic_energy": "Si 52%, Ge 48%"}, {"frequency_cm-1": 233, "symmetry": "A′ (⊥ b)", "relative_intensity": 21, "raman_active": true, "kinetic_energy": "Ge 55%, Si 45%"}, {"frequency_cm-1": 250, "symmetry": "A′ (⊥ b)", "relative_intensity": 2, "raman_active": true, "kinetic_energy": "Ge 88%"}, {"frequency_cm-1": 257, "symmetry": "A′ (⊥ b)", "relative_intensity": 5, "raman_active": true, "kinetic_energy": "Ge 84%, Si 16%"}, {"frequency_cm-1": 265, "symmetry": "A′ (⊥ b)", "relative_intensity": 2, "raman_active": true, "kinetic_energy": "Ge 89%"}, {"frequency_cm-1": 267, "symmetry": "A′ (⊥ b)", "relative_intensity": 7, "raman_active": true, "kinetic_energy": "Ge 78%, Si 22%"}, {"frequency_cm-1": 272, "symmetry": "A′ (⊥ b)", "relative_intensity": 12, "raman_active": true, "kinetic_energy": "Ge 84%, Si 16%"}, {"frequency_cm-1": 282, "symmetry": "A′ (⊥ b)", "relative_intensity": 28, "raman_active": true, "kinetic_energy": "Ge 69%, Si 31%"}, {"frequency_cm-1": 282, "symmetry": "A″ (∥ b)", "relative_intensity": 2, "raman_active": true, "kinetic_energy": "Ge 99%"}, {"frequency_cm-1": 283, "symmetry": "A″ (∥ b)", "relative_intensity": 0, "raman_active": true, "kinetic_energy": "Ge 99%"}, {"frequency_cm-1": 285, "symmetry": "A″ (∥ b)", "relative_intensity": 0, "raman_active": true, "kinetic_energy": "Ge 99%"}, {"frequency_cm-1": 286, "symmetry": "A′ (⊥ b)", "relative_intensity": 9, "raman_active": true, "kinetic_energy": "Ge 72%, Si 28%"}, {"frequency_cm-1": 287, "symmetry": "A′ (⊥ b)", "relative_intensity": 4, "raman_active": true, "kinetic_energy": "Ge 58%, Si 42%"}, {"frequency_cm-1": 298, "symmetry": "A′ (⊥ b)", "relative_intensity": 19, "raman_active": true, "kinetic_energy": "Si 56%, Ge 44%"}, {"frequency_cm-1": 311, "symmetry": "A′ (⊥ b)", "relative_intensity": 1, "raman_active": true, "kinetic_energy": "Si 69%, Ge 31%"}, {"frequency_cm-1": 328, "symmetry": "A′ (⊥ b)", "relative_intensity": 3, "raman_active": true, "kinetic_energy": "Si 75%, Ge 25%", "motion": "stretches Ge–Si"}, {"frequency_cm-1": 328, "symmetry": "A′ (⊥ b)", "relative_intensity": 1, "raman_active": true, "kinetic_energy": "Si 73%, Ge 27%", "motion": "stretches Ge–Si"}, {"frequency_cm-1": 338, "symmetry": "A′ (⊥ b)", "relative_intensity": 1, "raman_active": true, "kinetic_energy": "Si 72%, Ge 28%", "motion": "stretches Ge–Si"}, {"frequency_cm-1": 356, "symmetry": "A′ (⊥ b)", "relative_intensity": 21, "raman_active": true, "kinetic_energy": "Si 79%, Ge 21%", "motion": "stretches Ge–Si"}, {"frequency_cm-1": 376, "symmetry": "A′ (⊥ b)", "relative_intensity": 7, "raman_active": true, "kinetic_energy": "Si 82%, Ge 18%", "motion": "stretches Ge–Si"}, {"frequency_cm-1": 383, "symmetry": "A″ (∥ b)", "relative_intensity": 0, "raman_active": true, "kinetic_energy": "Si 76%, Ge 24%", "motion": "stretches Ge–Si"}, {"frequency_cm-1": 384, "symmetry": "A″ (∥ b)", "relative_intensity": 6, "raman_active": true, "kinetic_energy": "Si 74%, Ge 26%", "motion": "stretches Ge–Si"}, {"frequency_cm-1": 385, "symmetry": "A′ (⊥ b)", "relative_intensity": 21, "raman_active": true, "kinetic_energy": "Si 87%", "motion": "stretches Ge–Si"}, {"frequency_cm-1": 386, "symmetry": "A′ (⊥ b)", "relative_intensity": 12, "raman_active": true, "kinetic_energy": "Si 83%, Ge 17%", "motion": "stretches Ge–Si"}, {"frequency_cm-1": 388, "symmetry": "A″ (∥ b)", "relative_intensity": 30, "raman_active": true, "kinetic_energy": "Si 75%, Ge 25%", "motion": "stretches Ge–Si"}, {"frequency_cm-1": 390, "symmetry": "A′ (⊥ b)", "relative_intensity": 0, "raman_active": true, "kinetic_energy": "Si 85%, Ge 15%", "motion": "stretches Ge–Si"}, {"frequency_cm-1": 391, "symmetry": "A″ (∥ b)", "relative_intensity": 3, "raman_active": true, "kinetic_energy": "Si 76%, Ge 24%", "motion": "stretches Ge–Si"}, {"frequency_cm-1": 393, "symmetry": "A′ (⊥ b)", "relative_intensity": 2, "raman_active": true, "kinetic_energy": "Si 80%, Ge 20%", "motion": "stretches Ge–Si"}, {"frequency_cm-1": 395, "symmetry": "A″ (∥ b)", "relative_intensity": 22, "raman_active": true, "kinetic_energy": "Si 76%, Ge 24%", "motion": "stretches Ge–Si"}, {"frequency_cm-1": 398, "symmetry": "A″ (∥ b)", "relative_intensity": 4, "raman_active": true, "kinetic_energy": "Si 75%, Ge 25%", "motion": "stretches Ge–Si"}, {"frequency_cm-1": 398, "symmetry": "A′ (⊥ b)", "relative_intensity": 14, "raman_active": true, "kinetic_energy": "Si 80%, Ge 20%", "motion": "stretches Ge–Si"}, {"frequency_cm-1": 399, "symmetry": "A′ (⊥ b)", "relative_intensity": 3, "raman_active": true, "kinetic_energy": "Si 83%, Ge 17%", "motion": "stretches Ge–Si"}, {"frequency_cm-1": 400, "symmetry": "A″ (∥ b)", "relative_intensity": 1, "raman_active": true, "kinetic_energy": "Si 75%, Ge 25%", "motion": "stretches Ge–Si"}, {"frequency_cm-1": 403, "symmetry": "A′ (⊥ b)", "relative_intensity": 4, "raman_active": true, "kinetic_energy": "Si 86%", "motion": "stretches Ge–Si"}, {"frequency_cm-1": 406, "symmetry": "A′ (⊥ b)", "relative_intensity": 6, "raman_active": true, "kinetic_energy": "Si 82%, Ge 18%", "motion": "stretches Ge–Si"}, {"frequency_cm-1": 407, "symmetry": "A′ (⊥ b)", "relative_intensity": 7, "raman_active": true, "kinetic_energy": "Si 82%, Ge 18%", "motion": "stretches Ge–Si"}, {"frequency_cm-1": 409, "symmetry": "A″ (∥ b)", "relative_intensity": 0, "raman_active": true, "kinetic_energy": "Si 76%, Ge 24%", "motion": "stretches Ge–Si"}, {"frequency_cm-1": 411, "symmetry": "A′ (⊥ b)", "relative_intensity": 0, "raman_active": true, "kinetic_energy": "Si 89%", "motion": "stretches Ge–Si"}, {"frequency_cm-1": 426, "symmetry": "A′ (⊥ b)", "relative_intensity": 22, "raman_active": true, "kinetic_energy": "Si 93%", "motion": "stretches Ge–Si and Si–Si"}, {"frequency_cm-1": 437, "symmetry": "A′ (⊥ b)", "relative_intensity": 4, "raman_active": true, "kinetic_energy": "Si 94%", "motion": "stretches Ge–Si and Si–Si"}, {"frequency_cm-1": 439, "symmetry": "A′ (⊥ b)", "relative_intensity": 30, "raman_active": true, "kinetic_energy": "Si 95%", "motion": "stretches Si–Si"}, {"frequency_cm-1": 449, "symmetry": "A′ (⊥ b)", "relative_intensity": 17, "raman_active": true, "kinetic_energy": "Si 97%", "motion": "stretches Si–Si"}, {"frequency_cm-1": 457, "symmetry": "A′ (⊥ b)", "relative_intensity": 5, "raman_active": true, "kinetic_energy": "Si 98%", "motion": "stretches Si–Si"}, {"frequency_cm-1": 462, "symmetry": "A″ (∥ b)", "relative_intensity": 0, "raman_active": true, "kinetic_energy": "Si 100%", "motion": "stretches Si–Si"}, {"frequency_cm-1": 466, "symmetry": "A′ (⊥ b)", "relative_intensity": 1, "raman_active": true, "kinetic_energy": "Si 98%", "motion": "stretches Si–Si"}, {"frequency_cm-1": 470, "symmetry": "A′ (⊥ b)", "relative_intensity": 16, "raman_active": true, "kinetic_energy": "Si 98%", "motion": "stretches Si–Si"}, {"frequency_cm-1": 470, "symmetry": "A″ (∥ b)", "relative_intensity": 0, "raman_active": true, "kinetic_energy": "Si 100%", "motion": "stretches Si–Si"}, {"frequency_cm-1": 476, "symmetry": "A″ (∥ b)", "relative_intensity": 4, "raman_active": true, "kinetic_energy": "Si 100%", "motion": "stretches Si–Si"}, {"frequency_cm-1": 477, "symmetry": "A′ (⊥ b)", "relative_intensity": 3, "raman_active": true, "kinetic_energy": "Si 98%", "motion": "stretches Si–Si"}, {"frequency_cm-1": 479, "symmetry": "A′ (⊥ b)", "relative_intensity": 14, "raman_active": true, "kinetic_energy": "Si 100%", "motion": "stretches Si–Si"}, {"frequency_cm-1": 480, "symmetry": "A′ (⊥ b)", "relative_intensity": 1, "raman_active": true, "kinetic_energy": "Si 99%", "motion": "stretches Si–Si"}, {"frequency_cm-1": 481, "symmetry": "A″ (∥ b)", "relative_intensity": 0, "raman_active": true, "kinetic_energy": "Si 99%", "motion": "stretches Si–Si"}, {"frequency_cm-1": 487, "symmetry": "A″ (∥ b)", "relative_intensity": 0, "raman_active": true, "kinetic_energy": "Si 99%", "motion": "stretches Si–Si"}, {"frequency_cm-1": 487, "symmetry": "A′ (⊥ b)", "relative_intensity": 3, "raman_active": true, "kinetic_energy": "Si 99%", "motion": "stretches Si–Si"}, {"frequency_cm-1": 492, "symmetry": "A′ (⊥ b)", "relative_intensity": 6, "raman_active": true, "kinetic_energy": "Si 99%", "motion": "stretches Si–Si"}]}, "structure": {"cell": {"a": 11.069, "b": 3.915, "c": 15.656, "beta": 90}, "sites": [["Ge", "1a", 0, 0, 0], ["Ge", "1a", 0.0033, 0, 0.4967], ["Ge", "1a", 0.0076, 0, 0.2487], ["Ge", "1a", 0.1261, 0, 0.6267], ["Ge", "1a", 0.1308, 0, 0.8733], ["Ge", "1a", 0.4998, 0, 0.4986], ["Ge", "1a", 0.6266, 0, 0.6267], ["Ge", "1a", 0.6306, 0, 0.3724], ["Ge", "1b", 0.253, 0.5, 0.1226], ["Ge", "1b", 0.2568, 0.5, 0.6262], ["Ge", "1b", 0.3813, 0.5, 0.2502], ["Ge", "1b", 0.3837, 0.5, 0.9964], ["Ge", "1b", 0.7574, 0.5, 0.625], ["Ge", "1b", 0.8768, 0.5, 0.2483], ["Si", "1a", 0.1286, 0, 0.1228], ["Si", "1a", 0.1329, 0, 0.3737], ["Si", "1a", 0.5038, 0, 0.7532], ["Si", "1a", 0.5066, 0, 0.2467], ["Si", "1a", 0.5094, 0, 0.9981], ["Si", "1a", 0.6292, 0, 0.123], ["Si", "1a", 0.6314, 0, 0.8745], ["Si", "1a", 1.0005, 0, 0.7511], ["Si", "1b", 0.2536, 0.5, 0.3751], ["Si", "1b", 0.2565, 0.5, 0.8725], ["Si", "1b", 0.3753, 0.5, 0.4983], ["Si", "1b", 0.3824, 0.5, 0.7516], ["Si", "1b", 0.751, 0.5, 0.1225], ["Si", "1b", 0.7534, 0.5, 0.874], ["Si", "1b", 0.7551, 0.5, 0.3749], ["Si", "1b", 0.8739, 0.5, 0.9989], ["Si", "1b", 0.8781, 0.5, 0.4972], ["Si", "1b", 0.8799, 0.5, 0.7521]], "relaxed_in": "r²SCAN", "starting_structure": "a calculated one from the Open Quantum Materials Database"}, "ground_state": {"method": "r²SCAN", "program": "dft", "energy_above_hull_meV_per_atom": 9, "magnetic_order": "none"}, "notes_on_the_results": {"notes": ["The Born charges, as means over directions and each element's atoms, are 0.05 for Ge and −0.04 for Si.", "The remaining notes are on the crystal's structure and ground state.", "At its size, the gap in r²SCAN is typically 20 to 40% too narrow, by our tests, and can be under half the real one."]}, "run_times": {"this_property": ["r²SCAN DFPT Γ-point phonons, permittivity and Born charges with their ground state (32 atoms, 36 k-points, 144-point k-mesh for the field's response in a reduced basis): 2.4 h on 16 vCPUs (Intel Xeon).", "r²SCAN DFPT permittivity and Born charges with their ground state (32 atoms, 162 k-points, 384-point k-mesh for the density and further k-points of its own for the field's response): 10 min on 32 vCPUs (Intel Xeon).", "Together these used 45 vCPU-hours."]}}